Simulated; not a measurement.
{"formula": "SrPd3Ag2", "space_group": "P6/mmm", "property": "Bader charges", "method": {"name": "r²SCAN, with Bader's analysis of the density", "program": "our DFT code", "known_error": "In our tests on over 100 crystals, our DFT code's and VASP's mean charges of an element differed by 0.01 e in the median, and by about 0.3 e at most, in perchlorates, where our DFT code's match a calculation with all the electrons."}, "notes": ["A Bader charge is not an oxidation state: in a salt it's usually smaller, and in an alloy it also counts how the atoms share the space.", "Our own script averages the atoms' charges, and gives any maximum of the density on a bond between two like atoms of a non-metal or metalloid to those atoms.", "Electrons between the atoms, as in an electride, count as an atom's unless the density has a maximum there."], "structure": {"cell": {"a": 5.519, "c": 4.461}, "sites": [["Sr", "1a", 0, 0, 0], ["Pd", "3g", 0.5, 0, 0.5], ["Ag", "2c", "1/3", "2/3", 0]], "relaxed_in": "r²SCAN", "starting_structure": "a calculated one from the Open Quantum Materials Database"}, "values": {"mean_charges_e": {"Sr": 1.46, "Pd": -0.4, "Ag": -0.14}, "mean_basin_volumes_Å3": {"Sr": 18.7, "Pd": 20.6, "Ag": 18.6}}, "ground_state": {"method": "r²SCAN", "program": "our DFT code", "energy_above_hull_meV_per_atom": 16, "magnetic_order": "none"}, "run_times": {"this_property": ["Our DFT code, r²SCAN single point with Bader charges (6 atoms, 891 k-points): 13 s on 4 vCPUs (AMD EPYC)."]}}